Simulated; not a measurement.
{"formula": "MnPd5Cu4", "space_group": "P4/mmm", "property": "altermagnetism and spin splitting", "method": {"name": "r²SCAN", "program": "dft", "known_error": "Its classing of a given order agreed with a second analysis for all 137 antiferromagnets in our tests, so it is as sure as the calculated order and structure."}, "notes": ["In the calculated order, spins are opposed in all of the Mn–Mn pairs at 3.01 Å and in none at 4.26 Å. The real crystal's pattern can be another.", "The remaining notes are on the crystal's structure and ground state.", "r²SCAN can give a metal moments that are too large, or that the real one lacks, and can choose the wrong order."], "values": {"is_altermagnet": false, "largest_spin_moment_within_a_sphere_μB": 4.13}, "structure": {"cell": {"a": 3.009, "c": 14.95}, "sites": [["Mn", "1a", 0, 0, 0], ["Pd", "1d", 0.5, 0.5, 0.5], ["Pd", "2h", 0.5, 0.5, 0.1065], ["Pd", "2h", 0.5, 0.5, 0.3036], ["Cu", "2g", 0, 0, 0.2071], ["Cu", "2g", 0, 0, 0.4021]], "relaxed_in": "r²SCAN", "starting_structure": "a calculated one from the Alexandria database"}, "ground_state": {"method": "r²SCAN", "program": "dft", "energy_above_hull_meV_per_atom": 9, "magnetic_order": "antiferromagnetic"}, "notes_on_the_results": {"notes": ["It isn't an altermagnet, since a translation takes one spin's atoms to the other's, which makes the two spins' bands the same at every k-point. None of the orders that were searched is one."]}}